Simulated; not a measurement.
{"formula": "NICl", "space_group": "P2_1/c", "property": "Bader charges", "method": {"name": "r²SCAN+rVV10, with Bader's analysis of the density", "program": "our DFT code", "known_error": "In our tests on over 100 crystals, our DFT code's and VASP's mean charges of an element differed by 0.01 e in the median, and by about 0.3 e at most, in perchlorates, where our DFT code's match a calculation with all the electrons."}, "notes": ["A Bader charge is not an oxidation state: in a salt it's usually smaller, and in an alloy it also counts how the atoms share the space.", "Our own script averages the atoms' charges, and gives any maximum of the density on a bond between two like atoms of a non-metal or metalloid to those atoms.", "The values leave out spin–orbit coupling.", "The remaining notes are on the crystal's structure and ground state.", "The gap of a halide in r²SCAN+rVV10 is typically 25 to 35% too narrow, by our tests."], "structure": {"cell": {"a": 10.516, "b": 4.603, "c": 8.463, "beta": 111.75}, "sites": [["N", "4e", 0.003, 0.0953, 0.4629], ["I", "4e", 0.3231, 0.7483, 0.4181], ["Cl", "4e", 0.325, 0.0675, 0.1691]], "relaxed_in": "r²SCAN+rVV10", "starting_structure": "a calculated one from the Alexandria database"}, "values": {"mean_charges_e": {"N": -0.01, "I": 0.38, "Cl": -0.37}, "mean_basin_volumes_Å3": {"N": 19.0, "I": 40.8, "Cl": 29.0}}, "ground_state": {"method": "r²SCAN+rVV10", "program": "our DFT code", "energy_above_hull_meV_per_atom": 37, "magnetic_order": "none"}, "notes_on_the_results": {"notes": ["The basins leave out 7% of the cell, where the density is under 0.001 electrons per bohr³."]}, "run_times": {"this_property": ["Our DFT code, r²SCAN+rVV10 single point with Bader charges (12 atoms, 96 k-points): 14 s on 16 vCPUs (Intel Xeon)."]}}